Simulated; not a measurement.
{"material": "In₀.₁₈₇₅Al₀.₁₈₇₅Ga₀.₆₂₅N/GaN on GaN(10−10)", "family": "junctions of wurtzite nitrides and oxides", "design": {"substrate": "GaN", "face": "10-10", "first": "In0.1875Al0.1875Ga0.625N", "second": "GaN"}, "junction": "In₀.₁₈₇₅Al₀.₁₈₇₅Ga₀.₆₂₅N/GaN on GaN(10−10)", "substrate": "GaN", "face": "10-10", "method": "VASP. Each layer is strained to the substrate's lattice and relaxed in r²SCAN+rVV10. Its band edges are HSE06's, plus the shift that spin–orbit coupling gives the valence edge in r²SCAN. A superlattice of the two, relaxed in r²SCAN, lines them up. An alloy's conduction edge is the centre of its lowest unfolded valley.", "check_against_measurements": {"summary": "Against ten measured wurtzite junctions, all with GaN or ZnO as one side, changes in the barrier for holes were worse than predicting none. That comes from ScAlN on GaN, which missed a second-hand value (Jin et al., 2020, as quoted by Lonergan et al., 2026) by 0.79 eV. Our DFT code gives the same barrier within 0.01, and the cause is unchecked. Scandium was left out of these rules after that was seen. The other nine missed by 0.07 on average, where their measured barriers average only 0.11 and none is over 0.25, so they miss the bar too. Of four barriers for electrons, two came out at about half the measured value, and one at over twice it. Larger barriers are unchecked, and the gaps weren't scored.", "properties": {"barrier for electrons": {"bar": "missed, with only four measured junctions against the six needed, which were 0.18 eV off on barriers that average 0.33", "least_change_taken_as_resolved": "0.35 eV"}, "barrier for holes": {"bar": "missed, with an error in a change of 0.25 eV, or 0.09 without one junction with scandium, where predicting no change has 0.17 and the bar is half of that", "least_change_taken_as_resolved": "0.35 eV"}}, "failed": {"barrier for holes, counting one junction with scandium, which was then left out of the family": "an error in a change of 0.25 eV, against a bar of 0.09 and 0.17 for predicting no change"}}, "limits": "The atoms are at rest and the interfaces abrupt. Each layer is taken as coherent and uniform, whether or not it could be grown so. This method's gaps are mostly too small, by up to about 0.3 eV in cubic III–V compounds, 0.5 in cubic II–VI ones and 0.9 in ZnO, so it can close a narrow gap that is really open. An alloy's small cell can split its top valence bands without any strain, which lifts its valence edge. The small cell also mixes the valleys, so the conduction edge can lie 0.3 eV above the cell's lowest level, and is then uncertain by about 0.1. ", "definition": "A barrier is the step in energy that a carrier meets in passing from the first layer into the second, as the mean of the superlattice's two interfaces. For electrons it is the second layer's conduction edge less the first's, and for holes the first layer's valence edge less the second's.", "barriers_eV": {"HSE06": {"electrons": 0.262, "holes": -0.008}, "HSE06 with spin–orbit coupling": {"electrons": 0.262, "holes": -0.009}}, "alignment_as_calculated": "of type II, with electrons in the first layer and holes in the second, whose edges lie 2.96 eV apart, though its smaller barrier is near enough to zero for the method's error to change the type", "first_layer": {"material": "In0.1875Al0.1875Ga0.625N", "cell": "one special quasirandom structure of 32 atoms", "unstrained_a_by_Vegards_law_A": 3.235, "mean_strain_in_plane_percent": -1.39, "strain_along_growth_axis_percent": 0.98, "mean_tensile_stress_in_plane_GPa": -5.5, "mean_bond_lengths_A": {"Al–N": 1.894, "Ga–N": 1.951, "In–N": 2.095}, "band_gap_eV": {"HSE06": 2.97, "HSE06 with spin–orbit coupling": 2.969}, "HSE06_valleys_above_conduction_edge_eV": {"Γ": [0.0], "U": [2.27, 2.34, 2.28], "M": [2.97, 3.33, 3.06], "K": [3.22]}, "r2SCAN_splitting_of_top_two_valence_bands_by_strain_and_the_cells_low_symmetry_eV": 0.102, "structure_before_relaxing": {"cell_A": [[10.362, 0.0, 0.0], [0.0, 6.364, 0.0], [0.0, -3.182, 5.651]], "symbols": ["Ga", "N", "Al", "N", "Al", "N", "Ga", "N", "Ga", "N", "In", "N", "In", "N", "Ga", "N", "Ga", "N", "Ga", "N", "Ga", "N", "In", "N", "Ga", "N", "Ga", "N", "Ga", "N", "Al", "N"], "positions_A": [[1.295, 0.0, 1.884], [3.238, 0.0, 1.884], [3.886, 1.591, 0.942], [0.648, 1.591, 0.942], [1.295, -1.591, 4.709], [3.238, -1.591, 4.709], [3.886, 0.0, 3.767], [0.648, 0.0, 3.767], [1.295, 3.182, 1.884], [3.238, 3.182, 1.884], [3.886, 4.773, 0.942], [0.648, 4.773, 0.942], [1.295, 1.591, 4.709], [3.238, 1.591, 4.709], [3.886, 3.182, 3.767], [0.648, 3.182, 3.767], [6.476, 0.0, 1.884], [8.419, 0.0, 1.884], [9.067, 1.591, 0.942], [5.829, 1.591, 0.942], [6.476, -1.591, 4.709], [8.419, -1.591, 4.709], [9.067, 0.0, 3.767], [5.829, 0.0, 3.767], [6.476, 3.182, 1.884], [8.419, 3.182, 1.884], [9.067, 4.773, 0.942], [5.829, 4.773, 0.942], [6.476, 1.591, 4.709], [8.419, 1.591, 4.709], [9.067, 3.182, 3.767], [5.829, 3.182, 3.767]]}, "structure_after_relaxing": {"cell_A": [[10.362, 0.0, 0.0], [0.0, 6.364, 0.0], [0.0, -3.182, 5.658]], "symbols": ["Ga", "N", "Al", "N", "Al", "N", "Ga", "N", "Ga", "N", "In", "N", "In", "N", "Ga", "N", "Ga", "N", "Ga", "N", "Ga", "N", "In", "N", "Ga", "N", "Ga", "N", "Ga", "N", "Al", "N"], "positions_A": [[1.298, 0.02, 1.89], [3.238, 0.115, 1.928], [3.84, 1.591, 0.954], [0.669, 1.597, 0.87], [1.316, -1.602, 4.71], [3.233, -1.61, 4.775], [3.896, -0.023, 3.756], [0.781, -0.129, 3.727], [1.229, 3.176, 1.921], [3.176, 3.044, 1.949], [3.916, 4.745, 0.967], [0.6, 4.783, 1.06], [1.276, 1.627, 4.729], [3.371, 1.588, 4.619], [3.899, 3.188, 3.751], [0.548, 3.335, 3.741], [6.461, 0.03, 1.862], [8.379, 0.031, 1.775], [9.07, 1.592, 0.915], [5.745, 1.607, 0.933], [6.427, -1.607, 4.739], [8.352, -1.72, 4.778], [9.04, -0.031, 3.751], [5.871, -0.008, 3.748], [6.513, 3.152, 1.891], [8.464, 3.161, 1.946], [9.009, 4.781, 0.951], [6.019, 4.757, 0.929], [6.486, 1.609, 4.699], [8.437, 1.715, 4.749], [9.028, 3.208, 3.782], [5.842, 3.191, 3.735]]}}, "second_layer": {"material": "GaN", "cell": "four atoms", "unstrained_a_by_Vegards_law_A": 3.182, "mean_strain_in_plane_percent": 0.0, "strain_along_growth_axis_percent": -0.0, "mean_tensile_stress_in_plane_GPa": 0.0, "mean_bond_lengths_A": {"Ga–N": 1.947}, "band_gap_eV": {"HSE06": 3.224, "HSE06 with spin–orbit coupling": 3.222}, "HSE06_valleys_above_conduction_edge_eV": {"Γ": [-0.0], "U": [2.18, 2.18, 2.18], "K": [3.11], "M": [3.15, 3.15, 3.15]}, "r2SCAN_splitting_of_top_two_valence_bands_eV": 0.004, "structure_before_relaxing": {"cell_A": [[5.181, 0.0, 0.0], [0.0, 3.182, 0.0], [0.0, -1.591, 2.756]], "symbols": ["Ga", "N", "Ga", "N"], "positions_A": [[1.295, 0.0, 1.837], [3.238, 0.0, 1.837], [3.886, 1.591, 0.919], [0.648, 1.591, 0.919]]}, "structure_after_relaxing": {"cell_A": [[5.181, 0.0, 0.0], [0.0, 3.182, 0.0], [0.0, -1.591, 2.756]], "symbols": ["Ga", "N", "Ga", "N"], "positions_A": [[1.291, 0.0, 1.837], [3.243, 0.0, 1.837], [3.881, 1.591, 0.919], [0.652, 1.591, 0.919]]}}, "superlattice_before_relaxing": {"cell_A": [[10.362, 0.0, 0.0], [0.0, 6.364, 0.0], [0.0, 0.0, 22.339]], "symbols": ["Ga", "N", "Al", "N", "Al", "N", "Ga", "N", "Ga", "N", "In", "N", "In", "N", "Ga", "N", "Ga", "N", "Ga", "N", "Ga", "N", "In", "N", "Ga", "N", "Ga", "N", "Ga", "N", "Al", "N", "Ga", "N", "Al", "N", "Al", "N", "Ga", "N", "Ga", "N", "In", "N", "In", "N", "Ga", "N", "Ga", "N", "Ga", "N", "Ga", "N", "In", "N", "Ga", "N", "Ga", "N", "Ga", "N", "Al", "N", "Ga", "N", "Ga", "N", "Ga", "N", "Ga", "N", "Ga", "N", "Ga", "N", "Ga", "N", "Ga", "N", "Ga", "N", "Ga", "N", "Ga", "N", "Ga", "N", "Ga", "N", "Ga", "N", "Ga", "N", "Ga", "N", "Ga", "N", "Ga", "N", "Ga", "N", "Ga", "N", "Ga", "N", "Ga", "N", "Ga", "N", "Ga", "N", "Ga", "N", "Ga", "N", "Ga", "N", "Ga", "N", "Ga", "N", "Ga", "N", "Ga", "N", "Ga", "N"], "positions_A": [[1.298, 0.02, 1.89], [3.238, 0.115, 1.928], [3.84, 1.591, 0.954], [0.669, 1.597, 0.87], [1.316, 4.762, 4.71], [3.233, 4.754, 4.775], [3.896, 6.341, 3.756], [0.781, 6.235, 3.727], [1.229, 3.176, 1.921], [3.176, 3.044, 1.949], [3.916, 4.745, 0.967], [0.6, 4.783, 1.06], [1.276, 1.627, 4.729], [3.371, 1.588, 4.619], [3.899, 3.188, 3.751], [0.548, 3.335, 3.741], [6.461, 0.03, 1.862], [8.379, 0.031, 1.775], [9.07, 1.592, 0.915], [5.745, 1.607, 0.933], [6.427, 4.757, 4.739], [8.352, 4.644, 4.778], [9.04, 6.333, 3.751], [5.871, 6.356, 3.748], [6.513, 3.152, 1.891], [8.464, 3.161, 1.946], [9.009, 4.781, 0.951], [6.019, 4.757, 0.929], [6.486, 1.609, 4.699], [8.437, 1.715, 4.749], [9.028, 3.208, 3.782], [5.842, 3.191, 3.735], [1.298, 3.202, 7.548], [3.238, 3.297, 7.586], [3.84, 4.773, 6.612], [0.669, 4.779, 6.528], [1.316, 1.58, 10.368], [3.233, 1.572, 10.433], [3.896, 3.159, 9.414], [0.781, 3.053, 9.386], [1.229, 6.358, 7.579], [3.176, 6.226, 7.607], [3.916, 1.563, 6.625], [0.6, 1.601, 6.718], [1.276, 4.809, 10.387], [3.371, 4.77, 10.277], [3.899, 0.006, 9.409], [0.548, 0.153, 9.399], [6.461, 3.212, 7.521], [8.379, 3.213, 7.433], [9.07, 4.774, 6.573], [5.745, 4.789, 6.591], [6.427, 1.575, 10.397], [8.352, 1.462, 10.437], [9.04, 3.151, 9.409], [5.871, 3.174, 9.406], [6.513, 6.334, 7.549], [8.464, 6.343, 7.604], [9.009, 1.599, 6.609], [6.019, 1.575, 6.587], [6.486, 4.791, 10.357], [8.437, 4.897, 10.407], [9.028, 0.026, 9.44], [5.842, 0.009, 9.393], [1.291, 0.0, 13.153], [3.243, -0.0, 13.153], [3.881, 1.591, 12.235], [0.652, 1.591, 12.235], [1.291, 4.773, 15.909], [3.243, 4.773, 15.909], [3.881, 6.364, 14.99], [0.652, 0.0, 14.99], [1.291, 3.182, 18.665], [3.243, 3.182, 18.665], [3.881, 4.773, 17.746], [0.652, 4.773, 17.746], [1.291, 1.591, 21.42], [3.243, 1.591, 21.42], [3.881, 3.182, 20.502], [0.652, 3.182, 20.502], [1.291, 3.182, 13.153], [3.243, 3.182, 13.153], [3.881, 4.773, 12.235], [0.652, 4.773, 12.235], [1.291, 1.591, 15.909], [3.243, 1.591, 15.909], [3.881, 3.182, 14.99], [0.652, 3.182, 14.99], [1.291, 0.0, 18.665], [3.243, -0.0, 18.665], [3.881, 1.591, 17.746], [0.652, 1.591, 17.746], [1.291, 4.773, 21.42], [3.243, 4.773, 21.42], [3.881, 6.364, 20.502], [0.652, -0.0, 20.502], [6.472, 0.0, 13.153], [8.424, -0.0, 13.153], [9.062, 1.591, 12.235], [5.833, 1.591, 12.235], [6.472, 4.773, 15.909], [8.424, 4.773, 15.909], [9.062, 6.364, 14.99], [5.833, 0.0, 14.99], [6.472, 3.182, 18.665], [8.424, 3.182, 18.665], [9.062, 4.773, 17.746], [5.833, 4.773, 17.746], [6.472, 1.591, 21.42], [8.424, 1.591, 21.42], [9.062, 3.182, 20.502], [5.833, 3.182, 20.502], [6.472, 3.182, 13.153], [8.424, 3.182, 13.153], [9.062, 4.773, 12.235], [5.833, 4.773, 12.235], [6.472, 1.591, 15.909], [8.424, 1.591, 15.909], [9.062, 3.182, 14.99], [5.833, 3.182, 14.99], [6.472, 0.0, 18.665], [8.424, -0.0, 18.665], [9.062, 1.591, 17.746], [5.833, 1.591, 17.746], [6.472, 4.773, 21.42], [8.424, 4.773, 21.42], [9.062, 6.364, 20.502], [5.833, -0.0, 20.502]]}, "superlattice_after_relaxing": {"cell_A": [[10.362, 0.0, 0.0], [0.0, 6.364, 0.0], [0.0, 0.0, 22.339]], "symbols": ["Ga", "N", "Al", "N", "Al", "N", "Ga", "N", "Ga", "N", "In", "N", "In", "N", "Ga", "N", "Ga", "N", "Ga", "N", "Ga", "N", "In", "N", "Ga", "N", "Ga", "N", "Ga", "N", "Al", "N", "Ga", "N", "Al", "N", "Al", "N", "Ga", "N", "Ga", "N", "In", "N", "In", "N", "Ga", "N", "Ga", "N", "Ga", "N", "Ga", "N", "In", "N", "Ga", "N", "Ga", "N", "Ga", "N", "Al", "N", "Ga", "N", "Ga", "N", "Ga", "N", "Ga", "N", "Ga", "N", "Ga", "N", "Ga", "N", "Ga", "N", "Ga", "N", "Ga", "N", "Ga", "N", "Ga", "N", "Ga", "N", "Ga", "N", "Ga", "N", "Ga", "N", "Ga", "N", "Ga", "N", "Ga", "N", "Ga", "N", "Ga", "N", "Ga", "N", "Ga", "N", "Ga", "N", "Ga", "N", "Ga", "N", "Ga", "N", "Ga", "N", "Ga", "N", "Ga", "N", "Ga", "N", "Ga", "N"], "positions_A": [[1.31, -0.003, 1.868], [3.249, 0.112, 1.935], [3.866, 1.6, 0.999], [0.643, 1.598, 0.966], [1.32, 4.761, 4.705], [3.234, 4.756, 4.78], [3.904, 6.338, 3.762], [0.778, 6.215, 3.703], [1.244, 3.197, 1.91], [3.188, 3.058, 1.963], [3.874, 4.75, 0.919], [0.671, 4.777, 0.916], [1.273, 1.617, 4.698], [3.373, 1.584, 4.632], [3.903, 3.191, 3.764], [0.554, 3.345, 3.727], [6.464, 0.016, 1.872], [8.388, 0.015, 1.726], [9.063, 1.623, 0.931], [5.77, 1.613, 0.976], [6.433, 4.757, 4.746], [8.358, 4.65, 4.774], [9.035, 6.331, 3.723], [5.882, 6.354, 3.756], [6.513, 3.171, 1.917], [8.467, 3.185, 1.961], [9.062, 4.759, 0.921], [5.982, 4.756, 0.949], [6.492, 1.608, 4.705], [8.447, 1.712, 4.742], [9.035, 3.214, 3.785], [5.844, 3.191, 3.755], [1.298, 3.204, 7.54], [3.239, 3.31, 7.6], [3.845, 4.771, 6.61], [0.67, 4.775, 6.517], [1.305, 1.573, 10.324], [3.21, 1.568, 10.337], [3.903, 3.179, 9.428], [0.777, 3.069, 9.378], [1.233, 6.347, 7.567], [3.178, 6.208, 7.617], [3.908, 1.563, 6.646], [0.614, 1.596, 6.702], [1.313, 4.805, 10.405], [3.422, 4.768, 10.405], [3.902, -0.02, 9.416], [0.551, 0.125, 9.386], [6.467, 3.211, 7.515], [8.387, 3.21, 7.434], [9.074, 4.771, 6.566], [5.748, 4.786, 6.589], [6.448, 1.565, 10.354], [8.37, 1.448, 10.416], [9.034, 3.17, 9.423], [5.875, 3.174, 9.394], [6.515, 6.33, 7.538], [8.466, 6.339, 7.593], [9.02, 1.595, 6.606], [6.015, 1.574, 6.587], [6.452, 4.793, 10.36], [8.405, 4.914, 10.418], [9.029, 0.013, 9.425], [5.839, 0.001, 9.372], [1.282, 0.02, 13.175], [3.238, -0.002, 13.141], [3.857, 1.584, 12.191], [0.678, 1.587, 12.141], [1.286, 4.772, 15.909], [3.24, 4.771, 15.904], [3.876, 6.365, 14.983], [0.65, 0.016, 15.011], [1.291, 3.179, 18.673], [3.242, 3.167, 18.65], [3.875, 4.775, 17.749], [0.653, 4.775, 17.756], [1.3, 1.597, 21.466], [3.267, 1.597, 21.517], [3.875, 3.16, 20.485], [0.647, 3.164, 20.508], [1.28, 3.159, 13.164], [3.238, 3.175, 13.136], [3.925, 4.77, 12.255], [0.586, 4.774, 12.381], [1.29, 1.593, 15.933], [3.241, 1.591, 15.897], [3.878, 3.179, 14.978], [0.648, 3.167, 15.004], [1.288, 0.007, 18.677], [3.242, 0.018, 18.656], [3.885, 1.591, 17.726], [0.645, 1.592, 17.76], [1.255, 4.774, 21.396], [3.183, 4.774, 21.272], [3.877, 6.392, 20.494], [0.644, 0.025, 20.516], [6.469, 0.014, 13.147], [8.413, 0.019, 13.191], [9.068, 1.563, 12.218], [5.808, 1.586, 12.195], [6.467, 4.773, 15.906], [8.421, 4.77, 15.913], [9.06, 6.369, 15.011], [5.826, 0.002, 14.985], [6.467, 3.182, 18.674], [8.417, 3.184, 18.665], [9.059, 4.775, 17.754], [5.829, 4.776, 17.751], [6.45, 1.6, 21.469], [8.405, 1.613, 21.439], [9.061, 3.174, 20.493], [5.829, 3.183, 20.518], [6.471, 3.165, 13.133], [8.42, 3.161, 13.136], [9.015, 4.797, 12.264], [5.867, 4.774, 12.224], [6.468, 1.592, 15.908], [8.417, 1.596, 15.919], [9.057, 3.178, 14.985], [5.832, 3.18, 14.977], [6.468, 0.003, 18.679], [8.42, 0.003, 18.678], [9.056, 1.593, 17.753], [5.834, 1.592, 17.749], [6.507, 4.771, 21.426], [8.452, 4.763, 21.412], [9.057, 6.382, 20.52], [5.834, 0.005, 20.528]]}, "run_times": ["r²SCAN+rVV10 relaxation of a strained layer in VASP, 2 runs (4 to 32 atoms): 87 to 1,997 s each on 16 vCPUs (AMD EPYC, Intel Xeon).", "r²SCAN and HSE06 levels of a strained layer in VASP, 2 runs (4 to 32 atoms): 257 to 4,900 s each on 16 vCPUs (AMD EPYC).", "r²SCAN levels of a strained layer, without and with spin–orbit coupling, in VASP, 2 runs (4 to 32 atoms): 47 to 1,257 s each on 16 vCPUs (AMD EPYC).", "r²SCAN relaxation of the superlattice in VASP (128 atoms): 1,629 s on 60 vCPUs (AMD EPYC)."]}